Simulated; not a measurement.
{"fragment": "CH3C(CH2)(CH3)NH2", "formula": "C4H10N", "face": "Pt(111)", "about": "Part of a network of reactions for the thermal atomic layer deposition of Pt on itself. The slab was cut from the crystal at rev-vdW-DF2's lattice (a = 3.954 Å), and is 6.8 Å thick, with its lowest 50% of atoms held. In rev-vdW-DF2's tests of this slab with Cl, CO and an adatom, a finer k-mesh than the energies' moved an energy of adsorption by up to 0.02 eV (1.5%), a wider cell (where the site was the same) by 0.03 eV (1.7%), and more held layers by 0.04 eV (2.7%), where the percentages are of those energies' mean size.", "method": "Plane-wave PAW DFT. rev-vdW-DF2 made the structures and vibrations, from starts that learned potentials proposed, and r²SCAN+rVV10, optB88-vdW and RPBE are single points on those structures. optB88-vdW is close kin to rev-vdW-DF2, so their agreement shows little, and RPBE has no dispersion, so it binds large fragments too weakly. A star marks what is adsorbed. Each fragment is alone in its cell on a clean face, where a film that grows is crowded and rough. Energies are electronic, with no zero-point energy unless they say so. The slab is Pt76, with its lowest 38 atoms held, in a cell of 1.29 nm² by 25 Å, with a dipole correction. Its k-mesh is 2×2 shifted for structures and 3×3 shifted for energies, which are extrapolated from a Gaussian smearing of 0.2 eV. Each energy had a search for lower electronic states. rev-vdW-DF2's also tested for a magnet, and the other methods have spin only where it found one. Free molecules and solids were relaxed in rev-vdW-DF2 too, in cells and meshes of their own, and each method has one cutoff for them and the slab. Atoms count as bonded within 1.22 times the sum of their covalent radii plus 0.1 Å, and hollows of different stacking aren't told apart. Wavenumbers are with the slab held still, so by the reduced mass the stretch of a bond to one of its atoms is too low, by up to about half where that atom is much the lighter.", "search": "The learned potential PET-MAD relaxed 112 starts, which were made by docking it at random sites. It then tried 96 changes to the lowest. Another learned potential relaxed 144 more starts. DFT relaxed 2 of the proposed structures.", "known_errors": ["Against 9 binding energies of H, O and small molecules on Ru, Rh and Ir, derived from measurements, the mean absolute error was 0.33 eV (29% of the mean size) in rev-vdW-DF2, 0.49 (43%) in r²SCAN+rVV10, 0.33 (29%) in optB88-vdW and 0.29 (25%) in RPBE. In rev-vdW-DF2, all of them were too strong. RPBE's error is mostly that of NH₃ and two alkanes, which it binds too weakly or not at all. In rev-vdW-DF2, 7 differences between them of over 0.2 eV (0.61 on average) were 25% off, and 100% had the right sign. So rev-vdW-DF2 missed our pass mark (0.2 eV and 25%, with differences under 50% off and 85% right in sign). Trends between faces are barely tested. No measured case had a halogen, a precursor or a large ligand, or was on Mo or a compound.", "A random 75 early fragments were searched again, about three times as hard and from another seed. In rev-vdW-DF2 that found a state over 0.1 eV lower (3% of a mean formation energy) in 6 of them, by at most 0.8 eV. The larger ones among them had had about 50 to 65 starts on PET-MAD, where later ones have 112."], "first_starts_that_became_something_else_on_PET-MAD": {"cyclo[C(CH3)2CH2NH2]*": 2, "cyclo[C(CH3)(NH2)CH2CH2]* + H*": 1, "CH3CH2C(CH3)NH2*": 1}, "formation_energy_eV": {"reaction": "4 CH4(g) + NH3(g) → CH3C(CH2)(CH3)NH2* + 4.5 H2(g)", "rev-vdW-DF2": 1.43, "r²SCAN+rVV10": 1.48, "optB88-vdW": 1.41, "RPBE": 3.45, "range": "2.04 eV, 105% of their mean size (0.07 eV without RPBE)", "signs": "agree"}, "in_rev-vdW-DF2": {"bonded": "C to 1 Pt; N to 1 Pt", "bonds_to_the_slab_Å": {"C1–Pt(s)": [2.08], "N13–Pt(s)": [2.12]}, "own_bonds_Å": {"C1–C4": 1.54, "C4–C5": 1.54, "C4–C9": 1.52, "C4–N13": 1.51}, "bader_charge_e": 0.23, "bader_charges_e": {"C1": -0.06, "C4": 0.3, "C5": 0.01, "C9": 0.01, "N13": -0.9}, "work_function_eV": {"clean": 5.95, "with_it": 4.69}, "d_band_centre_of_the_bonded_atoms_when_clean_eV": -2.18, "largest_move_of_a_slab_atom_Å": 0.19, "wavenumbers_cm-1": "69 85 101 151 195 234 251 290 353 388 424 556 606 662 721 745 874 890 929 981 1036 1058 1087 1133 1153 1212 1297 1344 1363 1387 1392 1421 1438 1448 1556 2779 2928 2935 2963 2986 3002 3018 3025 3292 3368", "poses_and_their_eV_above_it_on_the_structures_mesh": [["C to 1 Pt; N to 1 Pt", 0.0], ["C to 1 Pt", 0.92]], "structure_Å": "C1 0.00 0.00 2.26; H2 -0.56 0.85 2.68; H3 -0.58 -0.92 2.45; C4 1.36 -0.09 2.96; C5 1.14 -0.73 4.34; H6 0.71 -1.74 4.24; H7 0.44 -0.12 4.93; H8 2.09 -0.80 4.90; C9 2.04 1.26 3.14; H10 3.02 1.17 3.63; H11 1.40 1.92 3.75; H12 2.20 1.78 2.17; N13 2.30 -1.01 2.21; H14 2.00 -1.98 2.33; H15 3.25 -0.93 2.60; Pt(s) -0.07 0.23 0.19; Pt(s) 2.51 -0.87 0.10"}, "run_times": ["a search for a fragment's poses with the learned potential PET-MAD (91 atoms): 665 s on 16 vCPUs (Intel Xeon).", "relaxations with a learned potential, and not DFT (91 atoms): 23 s on one shared H100.", "rev-vdW-DF2 relaxation of a slab, 3 runs (76 to 91 atoms): 85 to 577 s each on 16 vCPUs (AMD EPYC, Intel Xeon).", "rev-vdW-DF2 single point on a slab, with a search for lower electronic states, 3 runs (76 to 91 atoms): 26 to 574 s each on 16 vCPUs (AMD EPYC).", "r²SCAN+rVV10 single point on a slab, with a search for lower electronic states, 2 runs (76 to 91 atoms): 201 to 375 s each on 16 vCPUs (AMD EPYC, Intel Xeon).", "optB88-vdW single point on a slab, with a search for lower electronic states, 2 runs (76 to 91 atoms): 106 to 264 s each on 16 vCPUs (AMD EPYC, Intel Xeon).", "RPBE single point on a slab, with a search for lower electronic states, 2 runs (76 to 91 atoms): 76 to 88 s each on 16 vCPUs (AMD EPYC, Intel Xeon).", "rev-vdW-DF2 force constants of an adsorbate by finite differences in the DFT code, 3 runs (91 atoms): 966 to 1,340 s each on 16 vCPUs (AMD EPYC, Intel Xeon)."]}